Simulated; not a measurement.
{"formula": "Ca2RhIrO6", "space_group": "C2/m", "property": "magnetic ordering temperature, exchange couplings and magnons", "method": {"name": "r²SCAN linear response, with a classical Monte Carlo", "program": "The DFT code and UppASD 6.0.2"}, "notes": ["These values belong to the calculated collinear order, which may well not be the real one, and another order would have others.", "The spins are turned slightly, with all the electrons free to relax, and the energy is mapped on E = −Σ J e·e over pairs of unit vectors, so a positive J favours parallel spins.", "The Curie–Weiss temperature is much rougher than an ordering temperature, and can have the wrong sign where couplings compete.", "A coupling's neighbours are the number of such pairs that an atom of its first site has, on average.", "An element's sites are numbered as they come in the structure.", "The values leave out spin–orbit coupling.", "The remaining notes are on the crystal's structure and ground state.", "Without a U, r²SCAN can turn an insulating oxide or halide with moments into a metal.", "The magnetic orders were compared without spin–orbit coupling, which is strong on Rh and Ir, and can change which is lowest.", "r²SCAN can give a metal moments that are too large, or that the real one lacks, and can choose the wrong order."], "caution": "Some of these results are doubtful; see the notes after them.", "values": {"curie_temperature_K": 98, "mean_field_temperature_K": 230, "curie_weiss_temperature_K": 200, "model_keeps_the_order": true, "magnon_bandwidth_meV": 318, "mean_spins_with_what_they_induce_μB": {"Rh": 0.65, "Ir": 1.35}, "chief_couplings": [{"pair": "Rh–Rh", "distance_Å": 3.14, "neighbours": 2, "J_meV": 18.3}, {"pair": "Rh–Rh", "distance_Å": 6.28, "neighbours": 2, "J_meV": 1.2}, {"pair": "Ir–Ir", "distance_Å": 3.14, "neighbours": 2, "J_meV": 21.4}, {"pair": "Ir–Ir", "distance_Å": 7.3, "neighbours": 2, "J_meV": -7.3}, {"pair": "Ir–Ir", "distance_Å": 7.95, "neighbours": 4, "J_meV": 1.5}, {"pair": "Rh–Ir", "distance_Å": 3.65, "neighbours": 2, "J_meV": 12.3}, {"pair": "Rh–Ir", "distance_Å": 6.3, "neighbours": 8, "J_meV": 0.02}]}, "structure": {"cell": {"a": 9.786, "b": 3.139, "c": 7.299, "beta": 90.09}, "sites": [["Ca", "4i", 0.2491, 0, 0.2427], ["Rh", "2a", 0, 0, 0], ["Ir", "2c", 0, 0, 0.5], ["O", "4i", 0.0772, 0, 0.7465], ["O", "4i", 0.3728, 0, 0.9492], ["O", "4i", 0.375, 0, 0.5526]], "relaxed_in": "r²SCAN", "starting_structure": "a calculated one from the Materials Project"}, "ground_state": {"method": "r²SCAN", "program": "dft", "energy_above_hull_meV_per_atom": 5, "magnetic_order": "ferromagnetic", "kind_of_order_is_decided_in_this_method": false}, "notes_on_the_results": {"notes": ["An oxide or a halide without a gap is often a false metal, whose couplings can be far from the real crystal's.", "In this calculation it is a metal. The moments on O1 (0.18 μB) and O3 (0.12 μB) count as induced, and not as spins. Induced moments are by Hirshfeld's partitioning.", "All of one atom's couplings add up to: Rh +63.0, Ir +55.4 meV. The model fades them out between 12 and 24 Å, and each sum is of the faded ones, though the chief couplings are given whole.", "In the model this order is stable against every small turn, so no spiral, canting or other order lies lower.", "Pairs with the small moments of Rh carry 58% of the couplings. Such moments change their size as they turn, which the model leaves out, so the temperatures are rough.", "The magnons are from linear spin-wave theory without anisotropy, and the stiffness D of ħω = Dq² is 64 meV Å², the geometric mean of three principal values that run from 21 to 360. That is an exchange stiffness A of 0.45 pJ/m. But the long waves depend too much on distant couplings for that to be given as a value. The higher magnons would be broadened by the electrons' spin flips.", "The response is on a k-mesh of 800 points, with a smearing of 0.1 eV.", "A metal's distant couplings converge slowly. In our test on 142 metals of up to 16 atoms, by the force theorem, a k-mesh 1.5 times as fine, with the couplings faded out by 36 Å, changed the mean-field temperature by a median 1%. It changed those stiffnesses and magnon speeds that we would give as values by a median 3%, and one in ten by over 14%, and it reversed the order's stability against small turns in 9 of the metals.", "The remaining notes are on the crystal's structure and ground state.", "The magnetic order is undecided, since the lowest states are too close to rank with confidence.", "Spin–orbit coupling takes the ground state's density of states at the Fermi level from 0.23 to 0.28 per eV per atom."]}, "run_times": {"this_property": ["r²SCAN single point (10 atoms, 144 k-points, spin-polarised, light settings): 13 s on 4 vCPUs (AMD EPYC).", "r²SCAN single point with exchange couplings (10 atoms, 800 k-points, spin-polarised): 7.8 min on 8 vCPUs (Intel Xeon).", "UppASD, classical Heisenberg Monte Carlo temperature scan with the model's ground state and spin waves (2 spins and 1,034 couplings per cell, supercells of some thousands of spins): 4.2 min on 2 vCPUs (AMD EPYC).", "Together these used 72 vCPU-minutes."]}}